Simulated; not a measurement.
{"formula": "PtInGa4", "space_group": "P2_1/m", "property": "relaxed structure and formation energy", "method": {"name": "r²SCAN", "program": "dft", "known_error": "On alloys and other crystals with few anions or none in our tests, it missed measured formation enthalpies by 0.05 eV per atom and volumes by 1.5% on average. Its competing phases and elements may have used any of our builds. Put on one zero, their energies agreed within 0.13 meV per atom in nine of ten, but about one magnetic run in fifty ended in another state."}, "notes": ["A learned potential took the relaxation's first steps, and DFT finished it. No distortion of lower symmetry was looked for, except any that an order of spins or orbitals brings, so the crystal may be unstable against one.", "The values with spin–orbit coupling rest on a further run, with no atom moved. All the others leave it out.", "The hull is built from a list of measured and predicted phases of these elements, in the same method. Most of those were relaxed by a learned potential and then loosely by DFT, which in a few left the potential's cell as it was.", "In our tests the cohesive energies of 22 transition metals missed by 0.4 eV per atom on average, and a compound carries its elements' errors in proportion.", "The states at the Fermi level are averaged over about 0.1 eV.", "A label such as Ga1 counts that element's sites, in the structure's order.", "The formation energy is relative to fcc Pt, tetragonal In and α-Ga.", "Our list of phases has no other structure of this formula, so none was compared."], "values": {"formation_energy_eV_per_atom": -0.246, "energy_above_hull_meV_per_atom": 76, "cohesive_energy_eV_per_atom": 3.48, "band_gap_eV": 0.0, "states_at_fermi_level_per_eV_per_atom": 0.3, "unenhanced_sommerfeld_coefficient_mJ_per_K2_per_mol_of_atoms": 0.71, "density_g_per_cm3": 8.82, "volume_Å3_per_atom": 18.47, "magnetic_order": "none", "formation_energy_with_spin_orbit_eV_per_atom": -0.239, "band_gap_with_spin_orbit_eV": 0.0, "states_at_fermi_level_with_spin_orbit_per_eV_per_atom": 0.3, "dimensions_of_bonding": 3, "is_polar": false, "nearest_neighbours_Å": {"Pt–Ga": 2.5, "Ga–Ga": 2.66, "Pt–In": 2.77}, "neighbours": {"Pt": "7 Ga at 2.50 to 2.70 Å and 2 In at 2.77 and 2.85 Å", "In": "2 Pt at 2.77 and 2.85 Å and 9 Ga at 2.77 to 3.33 Å", "Ga1": "6 Ga (2 at 2.66, 2 at 2.68 and 2 at 3.24 Å) and 2 In at 2.94 Å", "Ga2": "1 Pt at 2.50 Å, 8 Ga (2 at 2.68 and 6 at 3.02 to 3.24 Å) and 1 In at 2.77 Å", "Ga3": "3 Pt (1 at 2.61, 1 at 2.63 and 1 at 2.70 Å), 6 Ga at 2.66 to 3.14 Å and 3 In (1 at 3.15, 1 at 3.24 and 1 at 3.33 Å)"}, "shortest_distances_of_other_pairs_Å": {"Pt–Pt": 3.94, "In–In": 3.94}, "lowest_mixture_of_other_formulas": [{"formula": "PtGa5", "space_group": "P2_1/m", "share_of_atoms": 0.75, "formation_energy_eV_per_atom": -0.323, "structure_is_from": "the Materials Project"}, {"formula": "PtIn4Ga", "space_group": "I4_1/amd", "share_of_atoms": 0.25, "formation_energy_eV_per_atom": -0.32, "structure_is_by_analogy": true}], "energy_above_that_mixture_meV_per_atom": 76}, "structure": {"cell": {"a": 3.945, "b": 7.931, "c": 7.152, "beta": 97.81}, "sites": [["Pt", "2e", 0.2871, 0.25, 0.5166], ["In", "2e", 0.7036, 0.25, 0.2346], ["Ga", "2a", 0, 0, 0], ["Ga", "2e", 0.3608, 0.25, 0.8698], ["Ga", "4f", 0.2003, 0.5519, 0.3658]], "relaxed_in": "r²SCAN", "before_relaxation": {"source": "a calculated one from the Alexandria database", "space_group": "P2_1/m", "cell": {"a": 3.829, "b": 8.017, "c": 7.528, "beta": 94.54}, "sites": [["Pt", "2e", 0.2574, 0.25, 0.5105], ["In", "2e", 0.6954, 0.25, 0.2285], ["Ga", "2a", 0, 0, 0], ["Ga", "2e", 0.3584, 0.25, 0.8574], ["Ga", "4f", 0.2178, 0.5507, 0.3626]]}}, "notes_on_the_results": {"notes": ["No moments survive from a start with parallel spins."]}, "run_times": {"relaxation_and_ground_state": ["The learned potential PET-MAD, first guess at the structure, which DFT may not use (12 atoms): 14 s on 4 vCPUs (AMD EPYC).", "r²SCAN single point, 2 runs (12 atoms): 18 s (160 k-points, light settings) and 31 s (54 k-points, spin-polarised) on 4 vCPUs (Intel Xeon).", "r²SCAN single point, 2 runs (12 atoms): 6 s (160 k-points, spin-polarised, light settings) and 21 s (420 k-points) on 16 vCPUs.", "r²SCAN relaxation, 2 runs (12 atoms): 32 s (168 k-points, 10 steps) and 40 s (420 k-points, 6 steps) on 16 vCPUs (Intel Xeon).", "r²SCAN single point with band energies (12 atoms, 216 k-points, bands at 312 k-points): 27 s on 16 vCPUs (Intel Xeon).", "r²SCAN single point with density of states (12 atoms, 84 k-points, 672-point k-mesh for the density of states): 7 s on 16 vCPUs (AMD EPYC).", "r²SCAN+SOC single point with density of states (12 atoms, 84 k-points, 672-point k-mesh for the density of states): 79 s on 16 vCPUs (Intel Xeon).", "Together these used 61 vCPU-minutes."]}}